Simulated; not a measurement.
{"formula": "SrCo(PO4)2", "space_group": "C2/m", "property": "refractive index and optical absorption", "method": {"name": "r²SCAN+U by independent particles, moved to HSE06's gap, without excitons, local fields, phonons or spin–orbit coupling", "program": "dft", "known_error": "We have no test on magnets, and in our tests on 54 other crystals with direct gaps over 1.2 eV, it missed the refractive index measured below the gap by 3% on average."}, "notes": ["The onsets share the error of HSE06's gap. In our tests on 44 magnetic insulators of 3d metals, HSE06 missed the measured gap, mostly an edge of absorption, by 0.7 eV on average, and was usually too wide.", "The remaining notes are on the crystal's structure and ground state.", "In our tests on oxides, the gap in r²SCAN with a U missed measured ones by 0.5 eV on average, and was about as often too wide as too narrow.", "r²SCAN+U can choose the wrong magnetic order, or give one to a crystal that really has none."], "caution": "Some of these results are doubtful; see the notes after them.", "values": {"refractive_index_at_long_wavelengths": 2.09, "electronic_permittivity": 4.36, "refractive_index_at_589_nm": 2.42, "refractive_index_at_589_nm_by_polarisation": {"along c": 2.14, "along b": 2.28, "perpendicular to the bc plane": 2.78}, "birefringence_at_long_wavelengths": 0.232, "birefringence_at_589_nm": 0.646, "abbe_number": null, "onset_of_direct_absorption_at_1_per_μm_eV": 2.33, "onset_above_band_gap_eV": 0.28, "onset_of_direct_absorption_at_10_per_μm_eV": 2.44, "direct_absorption_at_589_nm_per_μm": 0, "efficiency_of_an_ideal_solar_cell_0.5_μm_thick_by_direct_absorption_percent": 13.9}, "structure": {"cell": {"a": 7.699, "b": 5.089, "c": 7.319, "beta": 94.97}, "sites": [["Sr", "2a", 0, 0, 0], ["Co", "2c", 0, 0, 0.5], ["P", "4i", 0.3721, 0, 0.7037], ["O", "4i", 0.2349, 0, 0.5371], ["O", "4i", 0.3105, 0, 0.894], ["O", "8j", 0.0133, 0.2505, 0.3114]], "relaxed_in": "r²SCAN+U (U = 2.3 eV on Co)", "starting_structure": "a calculated one from the Alexandria database"}, "ground_state": {"method": "r²SCAN+U", "program": "dft", "energy_above_hull_meV_per_atom": 88, "magnetic_order": "antiferromagnetic"}, "notes_on_the_results": {"notes": ["Every transition is moved up by 1.24 eV, which makes the least direct gap 2.26 eV, as in HSE06. The band gap in HSE06 is 2.05 eV, and without phonons nothing is absorbed between the two.", "The transition across r²SCAN+U's least direct gap is forbidden or nearly so: its Kane energy 2|p|²/m is under 0.01 eV. No transition at that point up to 3.0 eV higher has a mean Kane energy of 1 eV.", "Some polarisation reaches 1 per μm at 2.32 eV, and at 2.42 eV all of them do, a spread of 0.10 eV. The first polarisation lies at 29° from a and the last at 18° from c, 75° apart.", "Up to 9 eV, the mean ε₂, smoothed, has 5 peaks, of which the lowest in energy and the most prominent are 3.9 at 2.6 eV, 4.2 at 4.7 eV, 2.3 at 5.7 eV and 0.75 at 8.6 eV.", "The mean index doesn't rise from 656 nm to 486, where it is 2.30 and 2.09, so it has no Abbe number.", "Sunlight (AM1.5G) offers 13.5 mA/cm² above the band gap of 2.05 eV, of which a film 500 nm thick on a mirror, with no reflection at its front, absorbs 8.7 by direct transitions. With only the radiative loss of a perfect absorber with that gap, a film's efficiency would be 13.9%. That is as uncertain as the absorption near the edge.", "The shift exceeds the gap that it corrects, so the strength of the absorption near the edge is uncertain. Where that absorption is strong, the index is uncertain too, even at long wavelengths. In a magnet one shift for all transitions is crude, and those within an ion's own shell, which colour many such crystals, are missing."]}, "run_times": {"this_property": ["HSE06 single point with band energies (24 atoms, 36 k-points, bands at 6 k-points, spin-polarised): 82 s on 16 vCPUs (AMD EPYC).", "r²SCAN+U single point with independent-particle optics, 2 runs (24 atoms, 192 k-points, spin-polarised): 59 s (1 k-point for the optics, 51 empty bands) and 15 min (85 empty bands) on 16 vCPUs (AMD EPYC).", "Together these used 4.7 vCPU-hours."]}}